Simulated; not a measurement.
{"formula": "Ti6Ga2C", "space_group": "P4/mmm", "property": "optical response and colour of a metal", "method": {"name": "r²SCAN", "program": "dft", "known_error": "In our tests on 21 metals, its reflectance near 633 nm missed the measured one by 4 percentage points in the median, but by 19 to 28 in copper, TiN and AuAl₂, and in an earlier test by 38 in VN."}, "notes": ["The spectrum is that of independent particles, without local fields or spin–orbit coupling. The free electrons' damping isn't calculated, but taken as 0.1 eV. The transitions between bands are smeared by 0.1 eV, and their lifetimes, which would smooth peaks and dips, are left out.", "A reflectance is a flat surface's at normal incidence, and the colour is that of its mirror reflection in daylight. They and ε are means over polarisations. The film is free-standing and has that mean ε, and the sunlight is AM1.5G. The sphere is far smaller than the wavelength, and a value for a range is a mean over photon energy.", "These are the figures of the magnetic order that is given, and can change much with that order. The plasma energy and colour can be far off if the moments are false.", "The lowest plasmon is taken as the first energy at which ε₁ rises through zero with an ε₂ under 2, or under 5 if that zero is sharp. The strongest peak of energy loss can lie far higher. Over 8 eV ε₁ often grazes zero, so the plasmon can be many eV wide, and another zero could have counted. Its energy hasn't been tested against measurement.", "The remaining notes are on the crystal's structure and ground state.", "r²SCAN can give a metal moments that are too large, or that the real one lacks, and can choose the wrong order."], "structure": {"cell": {"a": 4.143, "c": 7.948}, "sites": [["Ti", "2e", 0, 0.5, 0.5], ["Ti", "2f", 0, 0.5, 0], ["Ti", "2g", 0, 0, 0.2652], ["Ga", "2h", 0.5, 0.5, 0.2514], ["C", "1a", 0, 0, 0]], "relaxed_in": "r²SCAN", "starting_structure": "a calculated one, made by putting other elements into a structure from the Materials Project or the Crystallography Open Database and relaxing it with the learned potential PET-OMat"}, "values": {"unscreened_plasma_energy_of_free_electrons_eV": 2.66, "polarisation_of_plasmon_and_onset": "none, as they are those of the mean ε", "lowest_plasmon_eV": 16.58, "interband_onset_eV": null, "reflectance_percent": {"450 nm": 51, "550 nm": 53, "633 nm": 51, "650 nm": 50}, "permittivity_at_633_nm": {"ε1": 7.8, "ε2": 21}, "interband_ε2": {"0.5 eV": 44, "0.75 eV": 35, "1 eV": 29, "1.25 eV": 26, "1.5 eV": 21, "2 eV": 21, "3 eV": 16, "5 eV": 9.8}, "colour_CIELAB": {"L*": 77, "a*": -2, "b*": 1, "C*": 2}, "sunlight_absorbed_by_an_opaque_piece_percent": 47, "daylight_through_a_10_nm_film_percent": 20, "width_of_hyperbolic_range_eV": 0.0, "absorption_of_a_small_sphere_in_water_um2_per_um3": {"400 to 700 nm": 13, "700 to 1350 nm": 5.0}, "mean_interband_ε2_from_800_to_2500_nm": 30}, "ground_state": {"method": "r²SCAN", "program": "dft", "energy_above_hull_meV_per_atom": 36, "magnetic_order": "antiferromagnetic"}, "notes_on_the_results": {"notes": ["The free electrons' plasma energy is 2.66 eV (2.7 across c and 2.6 along c). The mean ε₁ first rises through zero at 0.49 eV, but with an ε₂ of 50 that is too damped to count as a plasmon. The lowest zero that is sharp, or has little loss, is the plasmon at 16.58 eV.", "Up to 8 eV, the mean ε₂ of the transitions between bands has a local peak of 12 at 5.7 eV. It is already over 1 at 0.3 eV, the lowest energy that is looked at, so no onset is given. A clear window, in which it stays under 1 just above the plasmon, is looked for only where the plasmon lies under 5 eV.", "The absorption of a small sphere of it in water has no strong, clear peak between 0.5 and 5 eV, but rises to 49 μm² per μm³ by 5 eV. The sphere's plasmon needs ε₁ near −3.5 and a small ε₂.", "From 5.07 eV to 5.64 eV, ε₁ is negative for one polarisation and positive for another, and that is the widest of several such stretches. But to count as hyperbolic it has to be larger in size than ε₂ in both, and no such range is 0.05 eV wide. Within that stretch it comes nearest at 5.57 eV, where ε is 0.90 + 12i across c and −0.75 + 9.9i along c."]}, "run_times": {"this_property": ["r²SCAN single point with independent-particle optics (9 atoms, 648 k-points, 72 empty bands, spin-polarised): 12 min on 16 vCPUs (AMD EPYC)."]}}